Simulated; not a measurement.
{"series": "The ions of MoClₙBr2, in the gas", "what_changes": "the number of Cl ligands, n", "about": "These values are gathered from the members' own records, and the series may have further members that aren't given here. A pair of members is compared in the methods that have both. The methods disagree on it if two put it in opposite orders, each by more than any stated margin, and it's otherwise too close to tell if one is within that margin. Signs are counted likewise. A percentage is null where the mean size is within the margin. Agreement between methods doesn't show that they're right.", "quantities": [{"quantity": "the vertical ionisation energy, in eV", "methods_and_checks": ["Single points in PySCF, in a triple-zeta basis with diffuse functions (quadruple zeta for CCSD(T)), on ωB97X-D3(BJ) structures, with a shared spin–orbit shift and, unless the value is vertical, zero-point energy. A member may never have been made. The check that follows covers only the members that are marked as within it. On 24 measured vertical ionisation energies of transition metals' compounds (d⁰ and d¹⁰ halides and oxides, metallocenes and two carbonyls), ωB97M-V is off by a mean of 0.22 eV (2.3%), which passes the limit of 5% that was set beforehand, as do its trends."], "members": [{"member": "MoBr2", "ωB97M-V": 8.71, "PBE0-D3(BJ)": 8.57, "r²SCAN-D4": 8.4, "B2GP-PLYP-D3(BJ)": 8.45, "CCSD(T)": 8.53}, {"member": "MoClBr2", "ωB97M-V": 9.1, "PBE0-D3(BJ)": 8.92, "r²SCAN-D4": 8.64, "B2GP-PLYP-D3(BJ)": 8.73, "CCSD(T)": 8.85}, {"member": "MoCl2Br2", "ωB97M-V": 8.92, "PBE0-D3(BJ)": 8.7, "r²SCAN-D4": 8.44, "B2GP-PLYP-D3(BJ)": 8.37, "CCSD(T)": 8.6}, {"member": "MoCl3Br2", "note": "ωB97M-V is 0.41 eV from CCSD(T) for this value, so the main value is unsure. CCSD(T) is unsure, since its triples move it by 0.62 eV for this value.", "ωB97M-V": 9.38, "PBE0-D3(BJ)": 9.04, "r²SCAN-D4": 8.68, "B2GP-PLYP-D3(BJ)": 8.64, "CCSD(T)": 8.97}], "agreement": {"margin": 0.05, "all methods": {"on_each_member's_sign": {"agree": 4, "disagree": 0}, "on_each_pair's_order": {"agree": 4, "disagree": 2}}, "PBE0-D3(BJ) against ωB97M-V": {"on_each_member's_sign": {"agree": 4, "disagree": 0}, "on_each_pair's_order": {"agree": 6, "disagree": 0}, "mean_difference": -0.22, "mean_absolute_difference_as_percent_of_the_mean_size": 2.4, "mean_absolute_difference_in_changes_between_members_as_percent_of_their_mean_size": 29.2}, "r²SCAN-D4 against ωB97M-V": {"on_each_member's_sign": {"agree": 4, "disagree": 0}, "on_each_pair's_order": {"agree": 4, "disagree": 0, "too_close_to_tell": 2}, "mean_difference": -0.488, "mean_absolute_difference_as_percent_of_the_mean_size": 5.4, "mean_absolute_difference_in_changes_between_members_as_percent_of_their_mean_size": 54.3}, "B2GP-PLYP-D3(BJ) against ωB97M-V": {"on_each_member's_sign": {"agree": 4, "disagree": 0}, "on_each_pair's_order": {"agree": 4, "disagree": 2}, "mean_difference": -0.48, "mean_absolute_difference_as_percent_of_the_mean_size": 5.3, "mean_absolute_difference_in_changes_between_members_as_percent_of_their_mean_size": 74.0}, "CCSD(T) against ωB97M-V": {"on_each_member's_sign": {"agree": 4, "disagree": 0}, "on_each_pair's_order": {"agree": 6, "disagree": 0}, "mean_difference": -0.29, "mean_absolute_difference_as_percent_of_the_mean_size": 3.2, "mean_absolute_difference_in_changes_between_members_as_percent_of_their_mean_size": 34.7}}}, {"quantity": "the adiabatic ionisation energy, in eV", "methods_and_checks": ["Single points in PySCF, in a triple-zeta basis with diffuse functions (quadruple zeta for CCSD(T)), on ωB97X-D3(BJ) structures, with a shared spin–orbit shift and, unless the value is vertical, zero-point energy. A member may never have been made. Each ion has the lowest form that any start reached. Other isomers weren't searched for, and may lie lower. The check that follows covers only the members that are marked as within it. On 23 measured adiabatic ionisation energies of transition metals' compounds (small oxides, carbonyls, Cp compounds and three monofluorides), ωB97M-V is off by a mean of 0.22 eV (2.9%), which passes the limit of 5% that was set beforehand, as do its trends."], "members": [{"member": "MoBr2", "ωB97M-V": 8.54, "PBE0-D3(BJ)": 8.42, "r²SCAN-D4": 8.3, "B2GP-PLYP-D3(BJ)": 8.31, "CCSD(T)": 8.42}, {"member": "MoClBr2", "ωB97M-V": 8.92, "PBE0-D3(BJ)": 8.74, "r²SCAN-D4": 8.54, "B2GP-PLYP-D3(BJ)": 8.58, "CCSD(T)": 8.74}, {"member": "MoCl2Br2", "ωB97M-V": 8.78, "PBE0-D3(BJ)": 8.58, "r²SCAN-D4": 8.4, "B2GP-PLYP-D3(BJ)": 8.33, "CCSD(T)": 8.57}, {"member": "MoCl3Br2", "note": "The triplet of MoCl3Br2⁺ lies too close to its singlet to be sure of its spin.", "ωB97M-V": 9.29, "PBE0-D3(BJ)": 8.97, "r²SCAN-D4": 8.7, "B2GP-PLYP-D3(BJ)": 8.65, "CCSD(T)": 8.97}], "agreement": {"margin": 0.05, "all methods": {"on_each_member's_sign": {"agree": 4, "disagree": 0}, "on_each_pair's_order": {"agree": 5, "disagree": 0, "too_close_to_tell": 1}}, "PBE0-D3(BJ) against ωB97M-V": {"on_each_member's_sign": {"agree": 4, "disagree": 0}, "on_each_pair's_order": {"agree": 6, "disagree": 0}, "mean_difference": -0.205, "mean_absolute_difference_as_percent_of_the_mean_size": 2.3, "mean_absolute_difference_in_changes_between_members_as_percent_of_their_mean_size": 25.9}, "r²SCAN-D4 against ωB97M-V": {"on_each_member's_sign": {"agree": 4, "disagree": 0}, "on_each_pair's_order": {"agree": 6, "disagree": 0}, "mean_difference": -0.397, "mean_absolute_difference_as_percent_of_the_mean_size": 4.5, "mean_absolute_difference_in_changes_between_members_as_percent_of_their_mean_size": 43.9}, "B2GP-PLYP-D3(BJ) against ωB97M-V": {"on_each_member's_sign": {"agree": 4, "disagree": 0}, "on_each_pair's_order": {"agree": 5, "disagree": 0, "too_close_to_tell": 1}, "mean_difference": -0.415, "mean_absolute_difference_as_percent_of_the_mean_size": 4.7, "mean_absolute_difference_in_changes_between_members_as_percent_of_their_mean_size": 56.1}, "CCSD(T) against ωB97M-V": {"on_each_member's_sign": {"agree": 4, "disagree": 0}, "on_each_pair's_order": {"agree": 6, "disagree": 0}, "mean_difference": -0.207, "mean_absolute_difference_as_percent_of_the_mean_size": 2.3, "mean_absolute_difference_in_changes_between_members_as_percent_of_their_mean_size": 26.4}}}, {"quantity": "the adiabatic electron affinity, in eV", "methods_and_checks": ["Single points in PySCF, in a triple-zeta basis with diffuse functions (quadruple zeta for CCSD(T)), on ωB97X-D3(BJ) structures, with a shared spin–orbit shift and, unless the value is vertical, zero-point energy. A member may never have been made. Each ion has the lowest form that any start reached. Other isomers weren't searched for, and may lie lower. The check that follows covers only the members that are marked as within it. On 36 measured adiabatic electron affinities of transition metals' compounds (mostly oxides and carbonyls, with only two halides), ωB97M-V is off by a mean of 0.20 eV (9.8%), which passes the limit of 12% that was set beforehand, as do its trends."], "members": [{"member": "MoBr2", "ωB97M-V": 2.59, "PBE0-D3(BJ)": 2.59, "r²SCAN-D4": 2.54, "B2GP-PLYP-D3(BJ)": 2.56, "CCSD(T)": 2.68}, {"member": "MoClBr2", "ωB97M-V": 2.7, "PBE0-D3(BJ)": 2.55, "r²SCAN-D4": 2.45, "B2GP-PLYP-D3(BJ)": 2.52, "CCSD(T)": 2.65}, {"member": "MoCl2Br2", "ωB97M-V": 3.01, "PBE0-D3(BJ)": 2.77, "r²SCAN-D4": 2.59, "B2GP-PLYP-D3(BJ)": 2.68, "CCSD(T)": 2.89}, {"member": "MoCl3Br2", "ωB97M-V": 4.46, "PBE0-D3(BJ)": 4.16, "r²SCAN-D4": 3.96, "B2GP-PLYP-D3(BJ)": 3.97, "CCSD(T)": 4.23}], "agreement": {"margin": 0.05, "all methods": {"on_each_member's_sign": {"agree": 4, "disagree": 0}, "on_each_pair's_order": {"agree": 4, "disagree": 1, "too_close_to_tell": 1}}, "PBE0-D3(BJ) against ωB97M-V": {"on_each_member's_sign": {"agree": 4, "disagree": 0}, "on_each_pair's_order": {"agree": 5, "disagree": 0, "too_close_to_tell": 1}, "mean_difference": -0.172, "mean_absolute_difference_as_percent_of_the_mean_size": 5.4, "mean_absolute_difference_in_changes_between_members_as_percent_of_their_mean_size": 16.7}, "r²SCAN-D4 against ωB97M-V": {"on_each_member's_sign": {"agree": 4, "disagree": 0}, "on_each_pair's_order": {"agree": 4, "disagree": 1, "too_close_to_tell": 1}, "mean_difference": -0.305, "mean_absolute_difference_as_percent_of_the_mean_size": 9.6, "mean_absolute_difference_in_changes_between_members_as_percent_of_their_mean_size": 25.7}, "B2GP-PLYP-D3(BJ) against ωB97M-V": {"on_each_member's_sign": {"agree": 4, "disagree": 0}, "on_each_pair's_order": {"agree": 5, "disagree": 0, "too_close_to_tell": 1}, "mean_difference": -0.257, "mean_absolute_difference_as_percent_of_the_mean_size": 8.1, "mean_absolute_difference_in_changes_between_members_as_percent_of_their_mean_size": 25.8}, "CCSD(T) against ωB97M-V": {"on_each_member's_sign": {"agree": 4, "disagree": 0}, "on_each_pair's_order": {"agree": 5, "disagree": 0, "too_close_to_tell": 1}, "mean_difference": -0.0775, "mean_absolute_difference_as_percent_of_the_mean_size": 3.8, "mean_absolute_difference_in_changes_between_members_as_percent_of_their_mean_size": 17.4}}}, {"quantity": "the peak of the total cross section for ionisation by electrons, in Å²", "methods_and_checks": ["The binary-encounter-Bethe (BEB) model, on PySCF's Hartree–Fock orbitals with its threshold moved to DFT's ionisation energy, or on G₀W₀'s levels from ωB97X-D3(BJ). Both have core potentials beyond Ne. On 1 measured peak cross section of a transition metal's compound, BEB on Hartree–Fock's levels is off by 0.30 Å² (2.0%), but that is too few to judge."], "members": [{"member": "MoBr2", "BEB on Hartree–Fock's levels": 12.8, "BEB on G₀W₀'s levels": 14.6}, {"member": "MoClBr2", "BEB on Hartree–Fock's levels": 14.6, "BEB on G₀W₀'s levels": 17.0}, {"member": "MoCl2Br2", "BEB on Hartree–Fock's levels": 17.4, "BEB on G₀W₀'s levels": 20.1}, {"member": "MoCl3Br2", "BEB on Hartree–Fock's levels": 20.1, "BEB on G₀W₀'s levels": 23.8}], "agreement": {"BEB on G₀W₀'s levels against BEB on Hartree–Fock's levels": {"on_each_member's_sign": {"agree": 4, "disagree": 0}, "on_each_pair's_order": {"agree": 6, "disagree": 0}, "mean_difference": 2.65, "mean_absolute_difference_as_percent_of_the_mean_size": 16.3, "mean_absolute_difference_in_changes_between_members_as_percent_of_their_mean_size": 24.3}}}, {"quantity": "the mean static electronic polarisability, in Å³", "methods_and_checks": ["ωB97M-V without its VV10 term, in PySCF, with all electrons in x2c-TZVPPall and diffuse functions. The polarisability is the electronic part alone, from the dipole in small static fields. The check that follows covers only the members that are marked as within it. On 16 measured polarisabilities (of hydrides, halides, three metallocenes and OsO4), ωB97M-V is off by a mean of 0.31 Å³ (3.6%), which passes the limit of 6% that was set beforehand, as do its trends."], "members": [{"member": "MoBr2", "ωB97M-V": 13.2}, {"member": "MoClBr2", "ωB97M-V": 14.9}, {"member": "MoCl2Br2", "ωB97M-V": 17.7}, {"member": "MoCl3Br2", "ωB97M-V": 20.5}]}]}